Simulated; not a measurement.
{"formula": "PtTeSe4", "space_group": "C2/m", "property": "point defect", "of": {"defect": "F on Se's site", "site": ["Se", "4i", 0.1329, 0, 0.3474]}, "method": {"name": "HSE06 supercell at one k-point, with the atoms held where r²SCAN+rVV10 left them after a search in PBEsol, and corrected for its size", "program": "VASP 6.6.1, with our DFT code for the band gap and the permittivities, and pydefect 0.10.1 for the correction"}, "notes": ["Charges from +1 to −1 were calculated, in a supercell of 48 atoms whose images lie 10.1 Å apart. There, at one mean-value k-point, away from Γ, VASP relaxed 13 defect structures with PBEsol, and then, with r²SCAN+rVV10, the best at each charge that the defect held. A relaxation stops, often at its first step in the second functional, once it is predicted to gain under 4 meV more in the first or 8 meV in the second, and that gain is counted. One that runs out of steps may have up to 50 meV left. The size correction (after Kumagai and Oba) uses a static permittivity of 13 to 63 by axis, from our DFT code's perturbation theory with r²SCAN. That functional gives this crystal a direct gap of only 0.40 eV, so the permittivity is a rough one, from a coarse k-mesh that avoids the points of high symmetry. Of two sites it is on the one that is lowest at a charge of +1, by 0.58 eV in PBEsol. Its other charges were started only there, and on another site its levels may differ.", "Only the nearest neighbours are listed, so longer bonds may be left out.", "The remaining notes are on the crystal's structure and ground state.", "Without spin–orbit coupling, a narrow gap in r²SCAN+rVV10 of a compound of Sb, Te, Hg or Tl can be too wide as well as too narrow."], "structure": {"cell": {"a": 12.075, "b": 3.797, "c": 6.588, "beta": 101.02}, "sites": [["Pt", "2a", 0, 0, 0], ["Te", "2d", 0, 0.5, 0.5], ["Se", "4i", 0.1329, 0, 0.3474], ["Se", "4i", 0.3791, 0, 0.0923]], "relaxed_in": "r²SCAN+rVV10", "starting_structure": "a calculated one from the Open Quantum Materials Database"}, "values": {"host_band_gap_eV": 0.43, "stable_charges": [1, -1], "further_charges_may_be_stable": true, "transition_levels": [{"charges": "+1/-1", "above_valence_band_eV": 0.17, "below_conduction_band_eV": 0.26}]}, "ground_state": {"method": "r²SCAN+rVV10", "program": "our DFT code", "energy_above_hull_meV_per_atom": 63, "magnetic_order": "none"}, "notes_on_the_results": {"notes": ["VASP then ran HSE06 on three of the defect's structures and on the perfect cell, with the atoms held. Those are the states that were stable in r²SCAN or might become so, and the hybrid hasn't tested any other charge. The valence-band top is the perfect cell's highest level, moved by r²SCAN's step from its k-point to the true top, and the gap of 0.4 eV is HSE06's by our DFT code. These values leave out spin–orbit coupling, which widens the ground state's gap by 0.02 eV.", "As the Fermi level rises through the gap, the defect's charge goes from +1 to −1. (+1/−1) lies 0.17 eV above the valence-band top and 0.26 eV below the conduction-band bottom. It takes more than one electron at once, but there the charge 0 lies 0.07 eV higher, so near that a negative U isn't shown.", "Counting from the valence-band top, the study from r²SCAN+rVV10's energies, in the same gap, has (+1/−1) at 0.11 eV.", "At a charge of +1, it has 1 Pt at 2.13 Å and 2 Te at 2.59 Å, where Se had 1 Pt at 2.53 Å and 2 Te at 2.79 Å, and lies 0.5 Å off the site. At a charge of −1, it has 2 Te at 2.23 to 2.46 Å, where Se had 1 Pt at 2.53 Å and 2 Te at 2.79 Å (of which 1 Pt is now 3.33 Å away), and lies 1.1 Å off the site, and one Se atom has moved 0.9 Å away from the defect's site.", "The remaining notes are on the crystal's structure and ground state.", "The crystal's relaxation began in space group P-1 with 6 atoms in the primitive cell, and ended within 0.03 Å of the higher symmetry of space group C2/m."], "on_the_method": {"known_error": "Twenty donors' levels were 0.13 eV from measured ones on average, but the eight deeper than 0.1 eV were 0.3 off and the worst 1.2."}}, "run_times": {"this_property": ["Our DFT code, r²SCAN single point, 2 runs (6 atoms): 6 s (72 k-points) and 15 s (288 k-points) on 4 vCPUs (AMD EPYC).", "Our DFT code, r²SCAN single point with band energies (6 atoms, 160 k-points, bands at 390 k-points): 10 s on 16 vCPUs (AMD EPYC).", "Our DFT code, r²SCAN single point with band energies, 2 runs (6 atoms, 160 k-points): 14 s (bands at 91 k-points) and 14 s (bands at 90 k-points) on 4 vCPUs (AMD EPYC).", "Our DFT code, HSE06 single point with band energies, 3 runs (6 atoms, 112 k-points): from 3.0 min (bands at 9 k-points) to 4.0 min (bands at 14 k-points) on 16 vCPUs (AMD EPYC), summing to 10 min.", "Our DFT code, HSE06 single point (6 atoms, 112 k-points): 87 s on 16 vCPUs (AMD EPYC).", "Our DFT code, r²SCAN single point with band energies (6 atoms, 128 k-points, bands at 4 k-points): 10 s on 4 vCPUs (AMD EPYC).", "Our DFT code, r²SCAN DFPT permittivity and Born charges with their ground state (6 atoms, 72 k-points): 91 s on 16 vCPUs (AMD EPYC).", "Our DFT code, r²SCAN DFPT Γ-point phonons with their ground state (6 atoms, 72 k-points): 4.5 min on 16 vCPUs (AMD EPYC).", "pydefect, finite-size charge corrections, 14 runs: 2 to 4 s each on 4 vCPUs, summing to 33 s.", "Its runs, timed or not, include those on the perfect crystal, and the semilocal search for the defect's structures."]}}